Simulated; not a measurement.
{"material": "amorphous Ga₀.₆Al₀.₄O₁.₅ on 4H-SiC", "family": "amorphous insulators on GaN and silicon carbide", "design": {"channel": "4H-SiC", "host": "Ga", "guest": "Al", "share": 0.4, "nitrogen": 0}, "what": "one periodic stack of amorphous Ga₀.₆Al₀.₄O₁.₅ and 4H-SiC(0001), with two interfaces", "formula": "Al18Ga28C120H24O81Si120", "method": "Quenched from the melt with the learned potential PET-MAD, and partly relaxed in r²SCAN with the channel's inner planes held. The barriers use this stack's line-up, HSE06 edges for the channel, and dielectric-dependent PBE0 edges for the vibrating glass. The channel is two mirrored halves, whose backs are capped with hydrogen and face each other across a gap.", "check_against_measurements": {"summary": "Barriers for holes were compared with 18 photoemission values from three groups, mostly of simple oxides on GaN. A change of insulator within one group's values was 0.63 eV off, against 1.03 eV for predicting no change, but among the metal oxides alone it was hardly better than predicting no change. Barriers for electrons failed the same check (1.6 eV off, no better than no change), and oxynitrides, the interface's own dipole and the other properties are unchecked.", "properties": {"barrier for holes": {"bar": "missed, with an error in a change of 0.63 eV, where 0.5 was allowed and predicting no change gives 1.03", "least_change_taken_as_resolved": "0.65 eV"}}, "failed": {"barrier for electrons": "an error in a change of 1.63 eV, against a bar of 0.50 and 1.60 for predicting no change"}}, "known_limit": "Against 12 measured cases on GaN and SiC, ten of this method's conduction edges were within about 0.8 eV, as often high as low. MgO's was about 3 eV too low, and that of an oxide of Al and Ti 1.5 eV too high. So a change in the barrier for electrons between insulators was no better than predicting none.", "caveats": ["By our own rule, a cell is partly crystallised if its cations' strongest Bragg peak is over half a perfect crystal's. Glassy ones have 0.15 to 0.4 of it, and some lie between.", "The hybrid's gaps of these glasses can miss those of real films by about 2 eV either way. Silica's is 9.9 eV against a measured 8.9 (Afanas'ev and Stesmans, 2000), and MgO's barriers on GaN are 2.3 eV for holes and 0.1 for electrons, against a measured 1.2 and 2.8 (Supardan and colleagues, 2019)."], "quench_ps": 13.8, "partly_crystallised": false, "strongest_bragg_peak_of_the_cations": 0.296, "barriers_ev": {"electrons": -0.883, "holes": 3.13}, "r2scan_gap_at_one_k_point_ev": 1.737, "largest_force_left_ev_angstrom": 0.234, "structure_from_learned_potential": {"lattice_angstrom": [[9.228, 5.328, 0.0], [-9.228, 5.328, 0.0], [0.0, 0.0, 45.028]], "sites_fractional": [["Si", 0.0014, 0.5031, 0.6087], ["Si", 0.1649, 0.8351, 0.6099], ["Si", 0.9987, 0.0054, 0.6078], ["Si", 0.1646, 0.3358, 0.6088], ["Si", 0.3326, 0.6671, 0.6086], ["Si", 0.3304, 0.1639, 0.6101], ["Si", 0.5007, 0.505, 0.6089], ["Si", 0.6639, 0.8354, 0.6081], ["Si", 0.4994, 0.003, 0.6085], ["Si", 0.6672, 0.3379, 0.6094], ["Si", 0.8323, 0.6736, 0.6083], ["Si", 0.8316, 0.1722, 0.6099], ["C", 0.1669, 0.6696, 0.5952], ["C", 0.3309, 0.9994, 0.5948], ["C", 0.1666, 0.1699, 0.595], ["C", 0.3328, 0.5007, 0.5947], ["C", 0.4983, 0.8345, 0.5947], ["C", 0.4984, 0.335, 0.5962], ["C", 0.6661, 0.6699, 0.5939], ["C", 0.8306, 0.0039, 0.5951], ["C", 0.6666, 0.1714, 0.595], ["C", 0.8345, 0.5056, 0.5954], ["C", 0.9997, 0.8375, 0.5949], ["C", 0.9985, 0.3357, 0.5945], ["Si", 0.1669, 0.6674, 0.553], ["Si", 0.3326, 0.9996, 0.5531], ["Si", 0.1669, 0.1674, 0.553], ["Si", 0.3332, 0.4998, 0.5528], ["Si", 0.4995, 0.8333, 0.5528], ["Si", 0.4995, 0.3333, 0.5535], ["Si", 0.6666, 0.6671, 0.5524], ["Si", 0.8326, 0.0009, 0.5529], ["Si", 0.6669, 0.1678, 0.5531], ["Si", 0.8336, 0.5009, 0.553], ["Si", 0.0001, 0.834, 0.5529], ["Si", 0.9995, 0.3335, 0.5528], ["C", 0.1667, 0.5, 0.5388], ["C", 0.3333, 0.8333, 0.5388], ["C", 0.1667, 1.0, 0.5388], ["C", 0.3333, 0.3333, 0.5388], ["C", 0.5, 0.6667, 0.5388], ["C", 0.5, 0.1667, 0.5388], ["C", 0.6667, 0.5, 0.5388], ["C", 0.8333, 0.8333, 0.5388], ["C", 0.6667, 1.0, 0.5388], ["C", 0.8333, 0.3333, 0.5388], ["C", 0.0, 0.6667, 0.5388], ["C", 0.0, 0.1667, 0.5388], ["Si", 0.1667, 0.5, 0.4968], ["Si", 0.3333, 0.8333, 0.4968], ["Si", 0.1667, 1.0, 0.4968], ["Si", 0.3333, 0.3333, 0.4968], ["Si", 0.5, 0.6667, 0.4968], ["Si", 0.5, 0.1667, 0.4968], ["Si", 0.6667, 0.5, 0.4968], ["Si", 0.8333, 0.8333, 0.4968], ["Si", 0.6667, 1.0, 0.4968], ["Si", 0.8333, 0.3333, 0.4968], ["Si", 0.0, 0.6667, 0.4968], ["Si", 0.0, 0.1667, 0.4968], ["C", 0.1667, 0.6667, 0.4828], ["C", 0.3333, 0.0, 0.4828], ["C", 0.1667, 0.1667, 0.4828], ["C", 0.3333, 0.5, 0.4828], ["C", 0.5, 0.8333, 0.4828], ["C", 0.5, 0.3333, 0.4828], ["C", 0.6667, 0.6667, 0.4828], ["C", 0.8333, 0.0, 0.4828], ["C", 0.6667, 0.1667, 0.4828], ["C", 0.8333, 0.5, 0.4828], ["C", 0.0, 0.8333, 0.4828], ["C", 0.0, 0.3333, 0.4828], ["Si", 0.1667, 0.6667, 0.4408], ["Si", 0.3333, 0.0, 0.4408], ["Si", 0.1667, 0.1667, 0.4408], ["Si", 0.3333, 0.5, 0.4408], ["Si", 0.5, 0.8333, 0.4408], ["Si", 0.5, 0.3333, 0.4408], ["Si", 0.6667, 0.6667, 0.4408], ["Si", 0.8333, 0.0, 0.4408], ["Si", 0.6667, 0.1667, 0.4408], ["Si", 0.8333, 0.5, 0.4408], ["Si", 0.0, 0.8333, 0.4408], ["Si", 0.0, 0.3333, 0.4408], ["C", 1.0, 0.5, 0.427], ["C", 0.1667, 0.8333, 0.427], ["C", 0.0, 0.0, 0.427], ["C", 0.1667, 0.3333, 0.427], ["C", 0.3333, 0.6667, 0.427], ["C", 0.3333, 0.1667, 0.427], ["C", 0.5, 0.5, 0.427], ["C", 0.6667, 0.8333, 0.427], ["C", 0.5, 1.0, 0.427], ["C", 0.6667, 0.3333, 0.427], ["C", 0.8333, 0.6667, 0.427], ["C", 0.8333, 0.1667, 0.427], ["Si", 1.0, 0.5, 0.3849], ["Si", 0.1667, 0.8333, 0.3849], ["Si", 0.0, 0.0, 0.3849], ["Si", 0.1667, 0.3333, 0.3849], ["Si", 0.3333, 0.6667, 0.3849], ["Si", 0.3333, 0.1667, 0.3849], ["Si", 0.5, 0.5, 0.3849], ["Si", 0.6667, 0.8333, 0.3849], ["Si", 0.5, 1.0, 0.3849], ["Si", 0.6667, 0.3333, 0.3849], ["Si", 0.8333, 0.6667, 0.3849], ["Si", 0.8333, 0.1667, 0.3849], ["C", 0.1667, 0.6667, 0.3709], ["C", 0.3333, 0.0, 0.3709], ["C", 0.1667, 0.1667, 0.3709], ["C", 0.3333, 0.5, 0.3709], ["C", 0.5, 0.8333, 0.3709], ["C", 0.5, 0.3333, 0.3709], ["C", 0.6667, 0.6667, 0.3709], ["C", 0.8333, 0.0, 0.3709], ["C", 0.6667, 0.1667, 0.3709], ["C", 0.8333, 0.5, 0.3709], ["C", 0.0, 0.8333, 0.3709], ["C", 0.0, 0.3333, 0.3709], ["H", 0.1667, 0.6667, 0.3472], ["H", 0.3333, 0.0, 0.3472], ["H", 0.1667, 0.1667, 0.3472], ["H", 0.3333, 0.5, 0.3472], ["H", 0.5, 0.8333, 0.3472], ["H", 0.5, 0.3333, 0.3472], ["H", 0.6667, 0.6667, 0.3472], ["H", 0.8333, 0.0, 0.3472], ["H", 0.6667, 0.1667, 0.3472], ["H", 0.8333, 0.5, 0.3472], ["H", 0.0, 0.8333, 0.3472], ["H", 0.0, 0.3333, 0.3472], ["Si", 0.0028, 0.4999, 0.0007], ["Si", 0.1659, 0.8301, 0.0012], ["Si", 0.0005, 0.0022, 0.0011], ["Si", 0.1702, 0.3344, 0.0004], ["Si", 0.3323, 0.6662, 0.0007], ["Si", 0.3326, 0.1645, 0.9998], ["Si", 0.5006, 0.4965, 0.9975], ["Si", 0.6609, 0.833, 0.9981], ["Si", 0.5015, 0.0007, 0.9986], ["Si", 0.6715, 0.335, 0.9984], ["Si", 0.835, 0.6707, 0.9985], ["Si", 0.8363, 0.1676, 0.9995], ["C", 0.1662, 0.6646, 0.0153], ["C", 0.3351, 0.9994, 0.0135], ["C", 0.1674, 0.1663, 0.0146], ["C", 0.3365, 0.4999, 0.0135], ["C", 0.4992, 0.8356, 0.0142], ["C", 0.5028, 0.3322, 0.0129], ["C", 0.6656, 0.6666, 0.012], ["C", 0.8313, 0.9986, 0.0136], ["C", 0.6682, 0.1676, 0.0126], ["C", 0.834, 0.5026, 0.013], ["C", 0.9993, 0.8348, 0.014], ["C", 0.0016, 0.3327, 0.0145], ["Si", 0.1666, 0.6661, 0.0563], ["Si", 0.3342, 1.0, 0.0556], ["Si", 0.1668, 0.1665, 0.0561], ["Si", 0.3343, 0.4999, 0.0555], ["Si", 0.5, 0.8341, 0.0557], ["Si", 0.5009, 0.3335, 0.0552], ["Si", 0.6662, 0.6666, 0.0548], ["Si", 0.8325, 0.9995, 0.0556], ["Si", 0.6667, 0.1667, 0.0553], ["Si", 0.8329, 0.5005, 0.0554], ["Si", 0.9994, 0.8335, 0.0559], ["Si", 0.0004, 0.3331, 0.0559], ["C", 0.1667, 0.5, 0.0698], ["C", 0.3333, 0.8333, 0.0698], ["C", 0.1667, 1.0, 0.0698], ["C", 0.3333, 0.3333, 0.0698], ["C", 0.5, 0.6667, 0.0698], ["C", 0.5, 0.1667, 0.0698], ["C", 0.6667, 0.5, 0.0698], ["C", 0.8333, 0.8333, 0.0698], ["C", 0.6667, 1.0, 0.0698], ["C", 0.8333, 0.3333, 0.0698], ["C", 0.0, 0.6667, 0.0698], ["C", 0.0, 0.1667, 0.0698], ["Si", 0.1667, 0.5, 0.1118], ["Si", 0.3333, 0.8333, 0.1118], ["Si", 0.1667, 1.0, 0.1118], ["Si", 0.3333, 0.3333, 0.1118], ["Si", 0.5, 0.6667, 0.1118], ["Si", 0.5, 0.1667, 0.1118], ["Si", 0.6667, 0.5, 0.1118], ["Si", 0.8333, 0.8333, 0.1118], ["Si", 0.6667, 1.0, 0.1118], ["Si", 0.8333, 0.3333, 0.1118], ["Si", 0.0, 0.6667, 0.1118], ["Si", 0.0, 0.1667, 0.1118], ["C", 0.1667, 0.6667, 0.1258], ["C", 0.3333, 0.0, 0.1258], ["C", 0.1667, 0.1667, 0.1258], ["C", 0.3333, 0.5, 0.1258], ["C", 0.5, 0.8333, 0.1258], ["C", 0.5, 0.3333, 0.1258], ["C", 0.6667, 0.6667, 0.1258], ["C", 0.8333, 0.0, 0.1258], ["C", 0.6667, 0.1667, 0.1258], ["C", 0.8333, 0.5, 0.1258], ["C", 0.0, 0.8333, 0.1258], ["C", 0.0, 0.3333, 0.1258], ["Si", 0.1667, 0.6667, 0.1678], ["Si", 0.3333, 0.0, 0.1678], ["Si", 0.1667, 0.1667, 0.1678], ["Si", 0.3333, 0.5, 0.1678], ["Si", 0.5, 0.8333, 0.1678], ["Si", 0.5, 0.3333, 0.1678], ["Si", 0.6667, 0.6667, 0.1678], ["Si", 0.8333, 0.0, 0.1678], ["Si", 0.6667, 0.1667, 0.1678], ["Si", 0.8333, 0.5, 0.1678], ["Si", 0.0, 0.8333, 0.1678], ["Si", 0.0, 0.3333, 0.1678], ["C", 1.0, 0.5, 0.1816], ["C", 0.1667, 0.8333, 0.1816], ["C", 0.0, 0.0, 0.1816], ["C", 0.1667, 0.3333, 0.1816], ["C", 0.3333, 0.6667, 0.1816], ["C", 0.3333, 0.1667, 0.1816], ["C", 0.5, 0.5, 0.1816], ["C", 0.6667, 0.8333, 0.1816], ["C", 0.5, 1.0, 0.1816], ["C", 0.6667, 0.3333, 0.1816], ["C", 0.8333, 0.6667, 0.1816], ["C", 0.8333, 0.1667, 0.1816], ["Si", 1.0, 0.5, 0.2237], ["Si", 0.1667, 0.8333, 0.2237], ["Si", 0.0, 0.0, 0.2237], ["Si", 0.1667, 0.3333, 0.2237], ["Si", 0.3333, 0.6667, 0.2237], ["Si", 0.3333, 0.1667, 0.2237], ["Si", 0.5, 0.5, 0.2237], ["Si", 0.6667, 0.8333, 0.2237], ["Si", 0.5, 1.0, 0.2237], ["Si", 0.6667, 0.3333, 0.2237], ["Si", 0.8333, 0.6667, 0.2237], ["Si", 0.8333, 0.1667, 0.2237], ["C", 0.1667, 0.6667, 0.2377], ["C", 0.3333, 0.0, 0.2377], ["C", 0.1667, 0.1667, 0.2377], ["C", 0.3333, 0.5, 0.2377], ["C", 0.5, 0.8333, 0.2377], ["C", 0.5, 0.3333, 0.2377], ["C", 0.6667, 0.6667, 0.2377], ["C", 0.8333, 0.0, 0.2377], ["C", 0.6667, 0.1667, 0.2377], ["C", 0.8333, 0.5, 0.2377], ["C", 0.0, 0.8333, 0.2377], ["C", 0.0, 0.3333, 0.2377], ["H", 0.1667, 0.6667, 0.2614], ["H", 0.3333, 0.0, 0.2614], ["H", 0.1667, 0.1667, 0.2614], ["H", 0.3333, 0.5, 0.2614], ["H", 0.5, 0.8333, 0.2614], ["H", 0.5, 0.3333, 0.2614], ["H", 0.6667, 0.6667, 0.2614], ["H", 0.8333, 0.0, 0.2614], ["H", 0.6667, 0.1667, 0.2614], ["H", 0.8333, 0.5, 0.2614], ["H", 0.0, 0.8333, 0.2614], ["H", 0.0, 0.3333, 0.2614], ["O", 0.1798, 0.9811, 0.7503], ["O", 0.3915, 0.7833, 0.8559], ["O", 0.3287, 0.1606, 0.964], ["O", 0.9391, 0.7568, 0.744], ["O", 0.1115, 0.7489, 0.8623], ["O", 0.5345, 0.2823, 0.8472], ["Ga", 0.908, 0.8448, 0.9389], ["Ga", 0.6135, 0.1573, 0.9312], ["O", 0.6392, 0.8338, 0.9624], ["Al", 0.3392, 0.7043, 0.8906], ["Al", 0.0367, 0.2449, 0.8338], ["O", 0.8842, 0.0072, 0.695], ["Al", 0.8387, 0.9593, 0.8345], ["O", 0.2423, 0.3313, 0.744], ["O", 0.4039, 0.2104, 0.7362], ["O", 0.0118, 0.5067, 0.6454], ["Ga", 0.3162, 0.7177, 0.7145], ["O", 0.1798, 0.5264, 0.8878], ["O", 0.1531, 0.6365, 0.6922], ["O", 0.9947, 0.0138, 0.9634], ["Al", 0.2399, 0.1697, 0.7572], ["O", 0.4927, 0.7266, 0.9104], ["O", 0.9315, 0.8594, 0.8516], ["Al", 0.1901, 0.3589, 0.8904], ["O", 0.3439, 0.9836, 0.6975], ["O", 0.0011, 0.3377, 0.69], ["O", 0.981, 0.5968, 0.9147], ["O", 0.7168, 0.5709, 0.8218], ["O", 0.4921, 0.2182, 0.9137], ["Ga", 0.013, 0.1784, 0.6733], ["O", 0.1548, 0.8209, 0.9663], ["Ga", 0.2584, 0.8131, 0.8339], ["O", 0.0006, 0.4961, 0.9649], ["O", 0.3225, 0.1474, 0.6456], ["O", 0.6812, 0.2914, 0.8013], ["Ga", 0.0183, 0.6851, 0.6757], ["O", 0.2619, 0.7945, 0.7515], ["Ga", 0.2015, 0.0189, 0.674], ["O", 0.8401, 0.898, 0.908], ["O", 0.8261, 0.686, 0.6456], ["O", 0.5054, 0.0068, 0.6437], ["Ga", 0.483, 0.1477, 0.8028], ["O", 0.2385, 0.0598, 0.8604], ["Al", 0.3265, 0.3563, 0.7056], ["Al", 0.0989, 0.802, 0.7661], ["O", 0.0191, 0.0859, 0.8174], ["O", 0.5256, 0.0826, 0.7637], ["O", 0.6321, 0.5896, 0.7598], ["Al", 0.5699, 0.2923, 0.7165], ["O", 0.021, 0.8617, 0.6908], ["Ga", 0.8279, 0.3332, 0.6728], ["O", 0.1534, 0.3408, 0.6452], ["Al", 0.1606, 0.4929, 0.6694], ["O", 0.8182, 0.8297, 0.801], ["Ga", 0.9116, 0.7367, 0.8192], ["Ga", 0.3613, 0.0078, 0.7388], ["O", 0.0238, 0.3283, 0.8019], ["Al", 0.4727, 0.8118, 0.9449], ["Ga", 0.7981, 0.5727, 0.7543], ["Ga", 0.4143, 0.3141, 0.9392], ["O", 0.8514, 0.1724, 0.9631], ["O", 0.1162, 0.8643, 0.8067], ["Al", 0.0663, 0.3066, 0.7588], ["O", 0.5126, 0.9993, 0.9606], ["Al", 0.0093, 0.1821, 0.9486], ["O", 0.681, 0.3569, 0.6458], ["Ga", 0.6117, 0.7185, 0.7318], ["O", 0.4256, 0.676, 0.7417], ["Al", 0.865, 0.4469, 0.9392], ["Ga", 0.3172, 0.6561, 0.7754], ["Ga", 0.0322, 0.5029, 0.7976], ["Ga", 0.5472, 0.8743, 0.8267], ["Ga", 0.4049, 0.2266, 0.8781], ["O", 0.4989, 0.4794, 0.9613], ["O", 0.334, 0.3291, 0.9026], ["O", 0.9907, 0.0101, 0.6444], ["Ga", 0.6669, 0.512, 0.6686], ["O", 0.7205, 0.3839, 0.7421], ["O", 0.1928, 0.3231, 0.8534], ["O", 0.1295, 0.5002, 0.7606], ["O", 0.9434, 0.6104, 0.7857], ["Ga", 0.953, 0.9346, 0.7264], ["O", 0.1847, 0.1811, 0.6922], ["Al", 0.4916, 0.6755, 0.6681], ["O", 0.6358, 0.189, 0.6963], ["O", 0.1511, 0.8316, 0.6465], ["Ga", 0.6351, 0.664, 0.7977], ["O", 0.4866, 0.7048, 0.8014], ["O", 0.3193, 0.1719, 0.7951], ["O", 0.7989, 0.31, 0.9112], ["O", 0.0776, 0.8806, 0.9171], ["O", 0.1657, 0.3198, 0.9643], ["O", 0.8361, 0.1839, 0.6465], ["O", 0.3335, 0.675, 0.9652], ["O", 0.3288, 0.5167, 0.6905], ["Ga", 0.0177, 0.5554, 0.8769], ["O", 0.8812, 0.1417, 0.8562], ["Al", 0.1386, 0.7612, 0.931], ["O", 0.2083, 0.6585, 0.8084], ["Ga", 0.7183, 0.2328, 0.7642], ["O", 0.8935, 0.4662, 0.8451], ["O", 0.3329, 0.6498, 0.6448], ["O", 0.8618, 0.1947, 0.7569], ["O", 0.6919, 0.3352, 0.9607], ["O", 0.8444, 0.6806, 0.9616], ["Ga", 0.0742, 0.8958, 0.8778], ["Al", 0.8357, 0.0196, 0.7734], ["Al", 0.7094, 0.405, 0.833], ["O", 0.6577, 0.825, 0.6449], ["O", 0.028, 0.2331, 0.9107], ["O", 0.485, 0.8299, 0.6917], ["O", 0.7638, 0.8875, 0.7452], ["O", 0.6632, 0.034, 0.9065], ["O", 0.5185, 0.53, 0.6454], ["O", 0.7302, 0.004, 0.8058], ["Al", 0.5093, 0.0064, 0.6812], ["O", 0.4306, 0.9686, 0.8187], ["O", 0.8368, 0.5192, 0.6879], ["Ga", 0.8282, 0.8545, 0.6677], ["O", 0.3075, 0.8042, 0.9171], ["Ga", 0.8446, 0.1787, 0.8939], ["Ga", 0.667, 0.8608, 0.8952], ["Ga", 0.1724, 0.0572, 0.8214], ["O", 0.5175, 0.4006, 0.6969], ["O", 0.654, 0.6951, 0.6924], ["O", 0.0271, 0.0974, 0.7585], ["O", 0.6708, 0.8535, 0.8541]]}, "structure_after_r2scan": {"lattice_angstrom": [[9.228, 5.328, 0.0], [-9.228, 5.328, 0.0], [0.0, 0.0, 45.028]], "sites_fractional": [["Si", 0.0007, 0.5006, 0.6085], ["Si", 0.1648, 0.8323, 0.6094], ["Si", 0.9981, 0.0026, 0.6077], ["Si", 0.1642, 0.3329, 0.6086], ["Si", 0.3322, 0.6637, 0.6087], ["Si", 0.3301, 0.1615, 0.6098], ["Si", 0.5001, 0.5017, 0.609], ["Si", 0.6636, 0.8325, 0.6084], ["Si", 0.4985, 0.9995, 0.6084], ["Si", 0.6662, 0.3347, 0.6094], ["Si", 0.8317, 0.6701, 0.6083], ["Si", 0.8309, 0.169, 0.6097], ["C", 0.1667, 0.6669, 0.5953], ["C", 0.3309, 0.9974, 0.5947], ["C", 0.166, 0.1673, 0.5951], ["C", 0.3325, 0.4981, 0.5947], ["C", 0.4979, 0.8316, 0.5948], ["C", 0.498, 0.3327, 0.5963], ["C", 0.6657, 0.6673, 0.5942], ["C", 0.8301, 0.001, 0.5953], ["C", 0.6657, 0.1685, 0.5951], ["C", 0.8338, 0.5027, 0.5955], ["C", 0.9991, 0.8349, 0.595], ["C", 0.9981, 0.3334, 0.5946], ["Si", 0.167, 0.6669, 0.553], ["Si", 0.3326, 0.9992, 0.5529], ["Si", 0.1667, 0.1669, 0.5529], ["Si", 0.3332, 0.4993, 0.5528], ["Si", 0.4994, 0.8326, 0.5528], ["Si", 0.4994, 0.333, 0.5534], ["Si", 0.6664, 0.6667, 0.5525], ["Si", 0.8324, 0.0003, 0.5529], ["Si", 0.6668, 0.1673, 0.553], ["Si", 0.8335, 0.5005, 0.553], ["Si", 0.9999, 0.8336, 0.5528], ["Si", 0.9994, 0.3332, 0.5528], ["C", 0.1667, 0.5, 0.5388], ["C", 0.3333, 0.8333, 0.5388], ["C", 0.1667, 1.0, 0.5388], ["C", 0.3333, 0.3333, 0.5388], ["C", 0.5, 0.6667, 0.5388], ["C", 0.5, 0.1667, 0.5388], ["C", 0.6667, 0.5, 0.5388], ["C", 0.8333, 0.8333, 0.5388], ["C", 0.6667, 1.0, 0.5388], ["C", 0.8333, 0.3333, 0.5388], ["C", 0.0, 0.6667, 0.5388], ["C", 0.0, 0.1667, 0.5388], ["Si", 0.1667, 0.5, 0.4968], ["Si", 0.3333, 0.8333, 0.4968], ["Si", 0.1667, 1.0, 0.4968], ["Si", 0.3333, 0.3333, 0.4968], ["Si", 0.5, 0.6667, 0.4968], ["Si", 0.5, 0.1667, 0.4968], ["Si", 0.6667, 0.5, 0.4968], ["Si", 0.8333, 0.8333, 0.4968], ["Si", 0.6667, 1.0, 0.4968], ["Si", 0.8333, 0.3333, 0.4968], ["Si", 0.0, 0.6667, 0.4968], ["Si", 0.0, 0.1667, 0.4968], ["C", 0.1667, 0.6667, 0.4828], ["C", 0.3333, 0.0, 0.4828], ["C", 0.1667, 0.1667, 0.4828], ["C", 0.3333, 0.5, 0.4828], ["C", 0.5, 0.8333, 0.4828], ["C", 0.5, 0.3333, 0.4828], ["C", 0.6667, 0.6667, 0.4828], ["C", 0.8333, 0.0, 0.4828], ["C", 0.6667, 0.1667, 0.4828], ["C", 0.8333, 0.5, 0.4828], ["C", 0.0, 0.8333, 0.4828], ["C", 0.0, 0.3333, 0.4828], ["Si", 0.1667, 0.6667, 0.4408], ["Si", 0.3333, 0.0, 0.4408], ["Si", 0.1667, 0.1667, 0.4408], ["Si", 0.3333, 0.5, 0.4408], ["Si", 0.5, 0.8333, 0.4408], ["Si", 0.5, 0.3333, 0.4408], ["Si", 0.6667, 0.6667, 0.4408], ["Si", 0.8333, 0.0, 0.4408], ["Si", 0.6667, 0.1667, 0.4408], ["Si", 0.8333, 0.5, 0.4408], ["Si", 0.0, 0.8333, 0.4408], ["Si", 0.0, 0.3333, 0.4408], ["C", 1.0, 0.5, 0.427], ["C", 0.1667, 0.8333, 0.427], ["C", 0.0, 0.0, 0.427], ["C", 0.1667, 0.3333, 0.427], ["C", 0.3333, 0.6667, 0.427], ["C", 0.3333, 0.1667, 0.427], ["C", 0.5, 0.5, 0.427], ["C", 0.6667, 0.8333, 0.427], ["C", 0.5, 1.0, 0.427], ["C", 0.6667, 0.3333, 0.427], ["C", 0.8333, 0.6667, 0.427], ["C", 0.8333, 0.1667, 0.427], ["Si", 1.0, 0.5, 0.3849], ["Si", 0.1667, 0.8333, 0.3849], ["Si", 0.0, 0.0, 0.3849], ["Si", 0.1667, 0.3333, 0.3849], ["Si", 0.3333, 0.6667, 0.3849], ["Si", 0.3333, 0.1667, 0.3849], ["Si", 0.5, 0.5, 0.3849], ["Si", 0.6667, 0.8333, 0.3849], ["Si", 0.5, 1.0, 0.3849], ["Si", 0.6667, 0.3333, 0.3849], ["Si", 0.8333, 0.6667, 0.3849], ["Si", 0.8333, 0.1667, 0.3849], ["C", 0.1667, 0.6667, 0.3709], ["C", 0.3333, 0.0, 0.3709], ["C", 0.1667, 0.1667, 0.3709], ["C", 0.3333, 0.5, 0.3709], ["C", 0.5, 0.8333, 0.3709], ["C", 0.5, 0.3333, 0.3709], ["C", 0.6667, 0.6667, 0.3709], ["C", 0.8333, 0.0, 0.3709], ["C", 0.6667, 0.1667, 0.3709], ["C", 0.8333, 0.5, 0.3709], ["C", 0.0, 0.8333, 0.3709], ["C", 0.0, 0.3333, 0.3709], ["H", 0.1667, 0.6667, 0.3472], ["H", 0.3333, 0.0, 0.3472], ["H", 0.1667, 0.1667, 0.3472], ["H", 0.3333, 0.5, 0.3472], ["H", 0.5, 0.8333, 0.3472], ["H", 0.5, 0.3333, 0.3472], ["H", 0.6667, 0.6667, 0.3472], ["H", 0.8333, 0.0, 0.3472], ["H", 0.6667, 0.1667, 0.3472], ["H", 0.8333, 0.5, 0.3472], ["H", 0.0, 0.8333, 0.3472], ["H", 0.0, 0.3333, 0.3472], ["Si", 0.003, 0.5011, 0.0005], ["Si", 0.1675, 0.8302, 0.9996], ["Si", 0.0018, 0.0014, 0.001], ["Si", 0.1714, 0.3352, 0.0007], ["Si", 0.3321, 0.6644, 0.001], ["Si", 0.3334, 0.1645, 0.9994], ["Si", 0.5011, 0.495, 0.9977], ["Si", 0.6687, 0.831, 0.0008], ["Si", 0.5042, 0.0005, 0.9985], ["Si", 0.6708, 0.3335, 0.9987], ["Si", 0.837, 0.6711, 0.9985], ["Si", 0.8385, 0.1679, 0.0005], ["C", 0.1675, 0.6655, 0.0147], ["C", 0.3365, 0.9985, 0.0125], ["C", 0.1684, 0.1662, 0.0143], ["C", 0.3377, 0.5, 0.0136], ["C", 0.5025, 0.8344, 0.0136], ["C", 0.5027, 0.3312, 0.0129], ["C", 0.6673, 0.6637, 0.0128], ["C", 0.8339, 0.9987, 0.0143], ["C", 0.6692, 0.1664, 0.0127], ["C", 0.8346, 0.5022, 0.0129], ["C", 0.0023, 0.8351, 0.0137], ["C", 0.0032, 0.3347, 0.0145], ["Si", 0.1665, 0.6661, 0.0561], ["Si", 0.3342, 0.9996, 0.0553], ["Si", 0.1668, 0.1663, 0.056], ["Si", 0.3342, 0.4998, 0.0556], ["Si", 0.5004, 0.834, 0.0558], ["Si", 0.5007, 0.3331, 0.0552], ["Si", 0.6664, 0.6654, 0.0553], ["Si", 0.8333, 0.9997, 0.0561], ["Si", 0.6665, 0.1664, 0.0554], ["Si", 0.833, 0.5006, 0.0554], ["Si", 0.0002, 0.8336, 0.0557], ["Si", 0.0007, 0.3338, 0.056], ["C", 0.1667, 0.5, 0.0698], ["C", 0.3333, 0.8333, 0.0698], ["C", 0.1667, 1.0, 0.0698], ["C", 0.3333, 0.3333, 0.0698], ["C", 0.5, 0.6667, 0.0698], ["C", 0.5, 0.1667, 0.0698], ["C", 0.6667, 0.5, 0.0698], ["C", 0.8333, 0.8333, 0.0698], ["C", 0.6667, 1.0, 0.0698], ["C", 0.8333, 0.3333, 0.0698], ["C", 0.0, 0.6667, 0.0698], ["C", 0.0, 0.1667, 0.0698], ["Si", 0.1667, 0.5, 0.1118], ["Si", 0.3333, 0.8333, 0.1118], ["Si", 0.1667, 1.0, 0.1118], ["Si", 0.3333, 0.3333, 0.1118], ["Si", 0.5, 0.6667, 0.1118], ["Si", 0.5, 0.1667, 0.1118], ["Si", 0.6667, 0.5, 0.1118], ["Si", 0.8333, 0.8333, 0.1118], ["Si", 0.6667, 1.0, 0.1118], ["Si", 0.8333, 0.3333, 0.1118], ["Si", 0.0, 0.6667, 0.1118], ["Si", 0.0, 0.1667, 0.1118], ["C", 0.1667, 0.6667, 0.1258], ["C", 0.3333, 0.0, 0.1258], ["C", 0.1667, 0.1667, 0.1258], ["C", 0.3333, 0.5, 0.1258], ["C", 0.5, 0.8333, 0.1258], ["C", 0.5, 0.3333, 0.1258], ["C", 0.6667, 0.6667, 0.1258], ["C", 0.8333, 0.0, 0.1258], ["C", 0.6667, 0.1667, 0.1258], ["C", 0.8333, 0.5, 0.1258], ["C", 0.0, 0.8333, 0.1258], ["C", 0.0, 0.3333, 0.1258], ["Si", 0.1667, 0.6667, 0.1678], ["Si", 0.3333, 0.0, 0.1678], ["Si", 0.1667, 0.1667, 0.1678], ["Si", 0.3333, 0.5, 0.1678], ["Si", 0.5, 0.8333, 0.1678], ["Si", 0.5, 0.3333, 0.1678], ["Si", 0.6667, 0.6667, 0.1678], ["Si", 0.8333, 0.0, 0.1678], ["Si", 0.6667, 0.1667, 0.1678], ["Si", 0.8333, 0.5, 0.1678], ["Si", 0.0, 0.8333, 0.1678], ["Si", 0.0, 0.3333, 0.1678], ["C", 1.0, 0.5, 0.1816], ["C", 0.1667, 0.8333, 0.1816], ["C", 0.0, 0.0, 0.1816], ["C", 0.1667, 0.3333, 0.1816], ["C", 0.3333, 0.6667, 0.1816], ["C", 0.3333, 0.1667, 0.1816], ["C", 0.5, 0.5, 0.1816], ["C", 0.6667, 0.8333, 0.1816], ["C", 0.5, 1.0, 0.1816], ["C", 0.6667, 0.3333, 0.1816], ["C", 0.8333, 0.6667, 0.1816], ["C", 0.8333, 0.1667, 0.1816], ["Si", 1.0, 0.5, 0.2237], ["Si", 0.1667, 0.8333, 0.2237], ["Si", 0.0, 0.0, 0.2237], ["Si", 0.1667, 0.3333, 0.2237], ["Si", 0.3333, 0.6667, 0.2237], ["Si", 0.3333, 0.1667, 0.2237], ["Si", 0.5, 0.5, 0.2237], ["Si", 0.6667, 0.8333, 0.2237], ["Si", 0.5, 1.0, 0.2237], ["Si", 0.6667, 0.3333, 0.2237], ["Si", 0.8333, 0.6667, 0.2237], ["Si", 0.8333, 0.1667, 0.2237], ["C", 0.1667, 0.6667, 0.2377], ["C", 0.3333, 0.0, 0.2377], ["C", 0.1667, 0.1667, 0.2377], ["C", 0.3333, 0.5, 0.2377], ["C", 0.5, 0.8333, 0.2377], ["C", 0.5, 0.3333, 0.2377], ["C", 0.6667, 0.6667, 0.2377], ["C", 0.8333, 0.0, 0.2377], ["C", 0.6667, 0.1667, 0.2377], ["C", 0.8333, 0.5, 0.2377], ["C", 0.0, 0.8333, 0.2377], ["C", 0.0, 0.3333, 0.2377], ["H", 0.1667, 0.6667, 0.2614], ["H", 0.3333, 0.0, 0.2614], ["H", 0.1667, 0.1667, 0.2614], ["H", 0.3333, 0.5, 0.2614], ["H", 0.5, 0.8333, 0.2614], ["H", 0.5, 0.3333, 0.2614], ["H", 0.6667, 0.6667, 0.2614], ["H", 0.8333, 0.0, 0.2614], ["H", 0.6667, 0.1667, 0.2614], ["H", 0.8333, 0.5, 0.2614], ["H", 0.0, 0.8333, 0.2614], ["H", 0.0, 0.3333, 0.2614], ["O", 0.1653, 0.9612, 0.7487], ["O", 0.3683, 0.7572, 0.8582], ["O", 0.3287, 0.1612, 0.9635], ["O", 0.9379, 0.7312, 0.7424], ["O", 0.0603, 0.6889, 0.8536], ["O", 0.5187, 0.2508, 0.8462], ["Ga", 0.8546, 0.8489, 0.9397], ["Ga", 0.599, 0.1349, 0.9267], ["O", 0.6629, 0.8256, 0.9636], ["Al", 0.2937, 0.6965, 0.8935], ["Al", 0.0263, 0.2208, 0.8335], ["O", 0.8876, 0.9955, 0.6959], ["Al", 0.8415, 0.9318, 0.8356], ["O", 0.2528, 0.3166, 0.744], ["O", 0.4035, 0.1859, 0.7373], ["O", 0.0109, 0.5036, 0.6456], ["Ga", 0.3144, 0.6962, 0.7155], ["O", 0.1586, 0.5069, 0.8913], ["O", 0.1533, 0.6265, 0.6921], ["O", 0.989, 0.0133, 0.9634], ["Al", 0.2422, 0.1519, 0.7578], ["O", 0.4568, 0.74, 0.9131], ["O", 0.9458, 0.8529, 0.855], ["Al", 0.183, 0.3466, 0.8905], ["O", 0.3422, 0.9771, 0.6962], ["O", 0.0002, 0.3281, 0.6898], ["O", 0.9248, 0.5535, 0.9142], ["O", 0.7264, 0.5383, 0.8243], ["O", 0.4908, 0.2149, 0.9132], ["Ga", 0.0127, 0.1683, 0.6733], ["O", 0.16, 0.8175, 0.9643], ["Ga", 0.2462, 0.7765, 0.8316], ["O", 0.9983, 0.5041, 0.9642], ["O", 0.3218, 0.1438, 0.6454], ["O", 0.6703, 0.2562, 0.8014], ["Ga", 0.0185, 0.6727, 0.6748], ["O", 0.2557, 0.7788, 0.7491], ["Ga", 0.2021, 0.0083, 0.6726], ["O", 0.7879, 0.9273, 0.9105], ["O", 0.8263, 0.6789, 0.646], ["O", 0.5029, 0.9978, 0.6436], ["Ga", 0.4735, 0.1133, 0.8023], ["O", 0.2378, 0.0323, 0.8619], ["Al", 0.3252, 0.3464, 0.7052], ["Al", 0.0939, 0.7787, 0.7653], ["O", 0.0183, 0.0648, 0.8172], ["O", 0.5182, 0.0516, 0.7628], ["O", 0.6398, 0.5705, 0.7606], ["Al", 0.5636, 0.2724, 0.7161], ["O", 0.0224, 0.85, 0.6901], ["Ga", 0.8242, 0.3214, 0.6728], ["O", 0.1532, 0.3356, 0.6452], ["Al", 0.1597, 0.4855, 0.6689], ["O", 0.825, 0.7953, 0.8054], ["Ga", 0.9195, 0.7094, 0.8268], ["Ga", 0.3511, 0.983, 0.7376], ["O", 0.0246, 0.3064, 0.8002], ["Al", 0.4974, 0.8086, 0.9499], ["Ga", 0.8021, 0.5481, 0.7528], ["Ga", 0.4171, 0.3143, 0.9389], ["O", 0.8579, 0.1762, 0.9643], ["O", 0.1197, 0.8394, 0.806], ["Al", 0.0693, 0.2834, 0.7574], ["O", 0.5209, 0.9898, 0.9596], ["Al", 0.0141, 0.1845, 0.9493], ["O", 0.6792, 0.3511, 0.646], ["Ga", 0.6229, 0.7018, 0.7332], ["O", 0.4399, 0.6719, 0.7424], ["Al", 0.8512, 0.4068, 0.9406], ["Ga", 0.3313, 0.6152, 0.7762], ["Ga", 0.0421, 0.4816, 0.7924], ["Ga", 0.5469, 0.8498, 0.8231], ["Ga", 0.3968, 0.2095, 0.8778], ["O", 0.5002, 0.4805, 0.9612], ["O", 0.3327, 0.3222, 0.9018], ["O", 0.9902, 0.0049, 0.6446], ["Ga", 0.665, 0.5036, 0.669], ["O", 0.7129, 0.3579, 0.742], ["O", 0.1806, 0.3132, 0.8534], ["O", 0.1455, 0.4786, 0.7578], ["O", 0.9496, 0.5809, 0.7824], ["Ga", 0.9636, 0.916, 0.7258], ["O", 0.1844, 0.1723, 0.6918], ["Al", 0.4924, 0.6702, 0.6681], ["O", 0.6336, 0.1743, 0.6956], ["O", 0.1518, 0.8262, 0.6462], ["Ga", 0.648, 0.6334, 0.8], ["O", 0.4924, 0.6687, 0.8024], ["O", 0.3113, 0.1391, 0.7957], ["O", 0.796, 0.2645, 0.915], ["O", 0.999, 0.8416, 0.9169], ["O", 0.1685, 0.3245, 0.9645], ["O", 0.8348, 0.1778, 0.6464], ["O", 0.3405, 0.6761, 0.9653], ["O", 0.3269, 0.5095, 0.6916], ["Ga", 0.9875, 0.5153, 0.8789], ["O", 0.8753, 0.1048, 0.8563], ["Al", 0.0529, 0.7232, 0.9346], ["O", 0.2167, 0.6292, 0.806], ["Ga", 0.708, 0.2056, 0.7637], ["O", 0.8633, 0.3971, 0.8509], ["O", 0.3323, 0.6426, 0.645], ["O", 0.859, 0.179, 0.7557], ["O", 0.6855, 0.3288, 0.9616], ["O", 0.849, 0.6922, 0.9617], ["Ga", 0.0891, 0.8619, 0.8815], ["Al", 0.8416, 0.0116, 0.7721], ["Al", 0.6999, 0.3629, 0.8345], ["O", 0.6579, 0.8195, 0.6455], ["O", 0.0278, 0.2142, 0.9109], ["O", 0.4803, 0.8177, 0.692], ["O", 0.7789, 0.869, 0.7464], ["O", 0.6181, 0.0266, 0.895], ["O", 0.5173, 0.5239, 0.6458], ["O", 0.7325, 0.9751, 0.8043], ["Al", 0.5048, 0.9926, 0.6808], ["O", 0.4267, 0.9326, 0.8169], ["O", 0.8348, 0.5087, 0.6887], ["Ga", 0.8287, 0.8466, 0.6676], ["O", 0.1938, 0.7787, 0.905], ["Ga", 0.8335, 0.1257, 0.8954], ["Ga", 0.6138, 0.8523, 0.8894], ["Ga", 0.1636, 0.0259, 0.823], ["O", 0.5138, 0.3862, 0.6977], ["O", 0.6546, 0.683, 0.6928], ["O", 0.0333, 0.093, 0.7591], ["O", 0.6567, 0.8217, 0.8521]]}, "definitions": "The barrier for holes is the channel's valence edge less the insulator's, and that for electrons is the insulator's conduction edge less the channel's. By our own rule, the glass's valence edge passes over one filled level for every 20 anions, which in oxides usually puts it 0.2 to 0.7 eV under the highest, and with nitrogen can put it further. Its conduction edge passes over up to as many empty levels that are spread over fewer than ten atoms.", "run_times": ["r²SCAN and HSE06 on the channel's crystal (8 atoms): 8 s on 16 vCPUs (Intel Xeon).", "melt, quench and vibrations of the glass with PET-MAD, 6 runs (125 atoms): 1,431 to 3,516 s each on 4 vCPUs (AMD EPYC, Intel Xeon).", "r²SCAN relaxation of the glass in the DFT code, 6 runs (125 atoms): 185 to 654 s each on 16 vCPUs (AMD EPYC, Intel Xeon).", "levels of the glass in the DFT code, once with HSE06 and twice with dielectric-dependent PBE0, 6 runs (125 atoms): 289 to 630 s each on 16 vCPUs (AMD EPYC, Intel Xeon).", "melt and quench of the insulator on the channel with PET-MAD, 10 runs (295 atoms): 761 to 2,225 s each on 16 vCPUs (AMD EPYC, Intel Xeon).", "r²SCAN relaxation of the stack in the DFT code, 10 runs (391 atoms): 231 to 528 s each on 16 vCPUs (Intel Xeon)."]}